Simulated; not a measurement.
{"formula": "Ni2NbSn", "space_group": "Fm-3m", "property": "shifts of the vibrations at Γ with pressure", "method": {"name": "harmonic modes at Γ, from force constants by perturbation theory in r²SCAN, in cells with 2% less and more volume, with the shape and atoms relaxed", "program": "The DFT code, with our own scripts for the modes and their slopes", "known_error": "In our only test on a metal, Sb, the slope was nearly twice the measured one, while in 14 insulators without moments, half of 62 measured slopes, all under 10 cm⁻¹ per GPa, were met within 0.4."}, "notes": ["A Grüneisen parameter is −d ln ν/d ln V, and a slope is that times the frequency over the bulk modulus, both at zero pressure and 0 K.", "In our tests, two codes' Grüneisen parameters differed by up to 0.15 for lines above 170 cm⁻¹, and mostly by up to 0.4 for those from 90 to 150, and none under 90 was compared. For a line near 90 cm⁻¹ that pressure softens fast, they were −5.9 and −4.4.", "In our tests on 20 non-magnetic metals in r²SCAN, 1.5 times the k-points along each axis changed the highest line's Grüneisen parameter by 3% or less in 18, and by 10 and 14% in the other two.", "The k-points can move a metal's low modes far: in our tests a denser mesh raised one by half in one metal, and made a large imaginary one real in another.", "The values leave out spin–orbit coupling.", "The remaining notes are on the crystal's structure and ground state.", "A real form can lie above another if it is made at high pressure or temperature. DFT can also misrank two forms, as r²SCAN puts rutile above anatase, and hcp Co above bcc."], "caution": "Some of these results are doubtful; see the notes after them.", "structure": {"cell": {"a": 6.149}, "sites": [["Ni", "8c", 0.25, 0.25, 0.25], ["Nb", "4a", 0, 0, 0], ["Sn", "4b", 0.5, 0.5, 0.5]], "relaxed_in": "r²SCAN", "starting_structure": "a measured one from the Crystallography Open Database"}, "values": {"highest_mode_slope_cm-1_per_GPa": 2.0, "highest_mode_gruneisen_parameter": 2.02, "least_gruneisen_parameter_of_modes_from_50_cm-1": 2.02, "modes": [{"frequency_cm-1": 118, "symmetry": "T2g", "allowed_in": "Raman", "gruneisen_parameter": 3.7, "slope_cm-1_per_GPa": 2.3, "kinetic_energy_and_motion": "Ni 100%"}, {"frequency_cm-1": 150, "symmetry": "T1u", "allowed_in": "infrared", "gruneisen_parameter": 3.6, "slope_cm-1_per_GPa": 2.9, "kinetic_energy_and_motion": "Nb 53%, Ni 47%"}, {"frequency_cm-1": 188, "symmetry": "T1u", "allowed_in": "infrared", "gruneisen_parameter": 2.02, "slope_cm-1_per_GPa": 2.0, "kinetic_energy_and_motion": "Sn 64%, Nb 19%, Ni 17%"}], "bulk_modulus_GPa": 188}, "ground_state": {"method": "r²SCAN", "program": "dft", "energy_above_hull_meV_per_atom": 88, "magnetic_order": "none"}, "notes_on_the_results": {"notes": ["If it's really a metal, free electrons largely hide the infrared lines.", "Its harmonic spectrum, by frozen waves, has a mode of 56i cm⁻¹ at X, so the crystal may distort at 0 K, and all of this is for the undistorted structure.", "The remaining notes are on the crystal's structure and ground state.", "Another structure of this formula, one from Alexandria in space group P6_3/mmc, lies 47 meV per atom below the crystal."]}, "run_times": {"this_property": ["r²SCAN relaxation in a fixed cell, 3 runs (4 atoms, 15×15×15 k-mesh, 1 step): 10 to 11 s each on 4 vCPUs (AMD EPYC), summing to 31 s.", "r²SCAN DFPT Γ-point phonons with their ground state, 3 runs (4 atoms, 15×15×15 k-mesh): 2.1 to 2.4 min each on 16 vCPUs (AMD EPYC), summing to 6.7 min.", "Together these used 1.8 vCPU-hours."]}}